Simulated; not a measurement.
{"formula": "PtSe2", "space_group": "P-3m1", "property": "an insulator's quasiparticle gap, as photoemission measures it", "method": {"name": "G₀W₀, starting from the crystal as relaxed in r²SCAN", "program": "dft", "settings": {"start": "PBE"}, "as_run": ["G₀W₀ from PBE, by the DFT code, on the structure that r²SCAN relaxed in the DFT code, with the screening's full dependence on frequency and without spin–orbit coupling or phonons."], "by_quantity": ["band gap, least direct gap: G₀W₀ from PBE"], "in_general": "One step of many-body perturbation theory corrects a starting functional's band edges for screened exchange and correlation. Excitons, phonons and spin–orbit coupling, which usually lower absorption edges, are left out. Started from r²SCAN it averaged 0.1 eV above 24 simple solids' measured gaps, and started from HSE06 0.3, scattering by 0.2. Those tests extrapolated the basis, where this calculation takes the DFT code's correction for it, and their errors needn't hold where compact d or f levels form a band edge. The DFT code calculates the quasiparticle levels. Our own scripts extrapolate them in k-points, apply the DFT code's correction for the incomplete basis, interpolate the corrections onto the crystal's denser bands, and for heavy atoms may estimate spin–orbit coupling from its effect in r²SCAN.", "caveats": ["One step of GW depends on its start. From PBE it usually leaves gaps too narrow, most with shallow filled d levels, or where it more than doubles PBE's gap."]}, "notes": ["G₀W₀ from PBE, by the DFT code, on the structure that r²SCAN relaxed in the DFT code, with the screening's full dependence on frequency and without spin–orbit coupling or phonons."], "caution": "Some of these results are doubtful; see the notes after them.", "values": {"band_gap_by_G₀W₀_from_PBE_in_eV": 0.69, "least_direct_gap_by_G₀W₀_from_PBE_in_eV": 1.09, "excess_of_the_least_direct_gap_over_the_band_gap_by_G₀W₀_from_PBE_in_eV": 0.39}, "structure": {"cell": {"a": 3.717, "c": 5.831}, "sites": [["Pt", "1a", 0, 0, 0], ["Se", "2d", "1/3", "2/3", 0.2249]], "relaxed_in": "r²SCAN", "starting_structure": "a measured one from the Crystallography Open Database"}, "notes_on_the_results": {"notes": ["Band gap by G₀W₀: 0.69 eV, indirect, from a point near k = (0.01, 0.09, 0.01) to a point near k = (0, 0.27, 0.32). The least direct gap is 1.09 eV, at a point near k = (0, 0.25, 0.27). Here k is in the reciprocal axes of the conventional cell.", "In PBE, G₀W₀'s two edge states lie 0.39 eV apart. With bare exact exchange in place of PBE's exchange and correlation they would lie 4.3 eV apart, so screening takes back 3.7 eV. The quasiparticles' weights Z are 0.73 at the top and 0.75 at the bottom.", "Convergence: 243 k-points, with the screening and the empty bands cut off at 100 eV, give an unconverged 0.89 eV between the final edge states. Extrapolating the mesh, from 108 and 243 points, changes that by +0.01 eV. The DFT code's own correction for the incomplete basis, taken from two further runs on that finer mesh, one without it and one with it and with the program's own choice of bands and screening cutoff, changes those states' separation by −0.20 eV. An edge lies between the mesh's points, where the correction is interpolated. The numerical error is about ±0.25 eV, mostly from the basis. That error's share from the basis isn't measured for this crystal, but is taken as 40% of the correction, and at least 0.25 eV.", "The compact d levels of Pt converge very slowly with the basis in GW, so where they form a band edge, the gap rests on the DFT code's correction for that basis, and may be off by a few tenths of an eV. But its accuracy isn't established for Pt, where the error may be larger. Spin–orbit coupling changes r²SCAN's gap by under 0.02 eV."], "on_the_method": {"caveats": ["The compact d levels of Pt converge very slowly with the basis in GW, so where they form a band edge, the gap rests on the DFT code's correction for that basis, and may be off by a few tenths of an eV. But its accuracy isn't established for Pt, where the error may be larger.", "An edge lies between the mesh's points, where the correction is interpolated. The numerical error is about ±0.25 eV, mostly from the basis. That error's share from the basis isn't measured for this crystal, but is taken as 40% of the correction, and at least 0.25 eV."], "uncertainty_of_the_calculation": {"band gap": "0.25 eV"}}}, "run_times": {"this_calculation": ["G₀W₀@PBE quasiparticle energies with their ground state (3 atoms, 108 k-points, 183 bands, 100 eV screening cutoff): 1.8 min on 4 vCPUs (Intel Xeon).", "G₀W₀@PBE quasiparticle energies with their ground state (3 atoms, 243 k-points, 183 bands, 100 eV screening cutoff): 8.5 min on 16 vCPUs (AMD EPYC).", "G₀W₀@PBE quasiparticle energies without the basis correction, with their ground state (3 atoms, 243 k-points, 183 bands, 100 eV screening cutoff): 97 s on 4 vCPUs (Intel Xeon).", "G₀W₀@PBE quasiparticle energies with the basis correction, with their ground state (3 atoms, 243 k-points, 131 bands, 100 eV screening cutoff): 92 s on 4 vCPUs (Intel Xeon).", "r²SCAN single point with band energies, 2 runs (3 atoms, 450 k-points): 3 s (bands at 42 k-points) and 3 s (bands at 5 k-points) on 4 vCPUs (AMD EPYC).", "r²SCAN+SOC single point with band energies (3 atoms, 243 k-points, with a search for the band edges over many further k-points): 42 s on 4 vCPUs (AMD EPYC).", "Together these used 2.7 vCPU-hours."]}}